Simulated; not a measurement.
{"formula": "CuMo3O10·H2O", "space_group": "Pnma", "property": "electric field gradients and quadrupole couplings", "method": {"name": "r²SCAN+U (U = 3 eV on Cu and 2.7 eV on Mo)", "program": "dft", "known_error": "In our tests on 74 crystals, none a known magnet or with a U, 83 quadrupole couplings lay typically 10% from the measured ones, but small ones can be far off, and in four salts with nearly degenerate d orbitals Fe's Mössbauer splittings were mostly 1.6 to 3 times too large."}, "notes": ["The gradients are for atoms at rest. Vzz is the tensor's principal value of largest size. A coupling is the size of eQVzz/h, for the isotope's tabulated quadrupole moment Q (Stone, IAEA, INDC(NDS)-0833, 2021). A site's number counts its element's sites in the structure's order.", "The gradients are those of the magnetic state, whose order, uneven filling of the orbitals or slight distortion can give a site a gradient or an asymmetry that the structure's symmetry forbids. Where it makes a site's atoms differ, the largest is given. An NQR line leaves out the hyperfine field of that order, which would split it.", "Our tests had no ²H. Where water or a CH₃, NH₃ or NH₄ group turns, a measured coupling is an average, and can be far smaller.", "The remaining notes are on the crystal's structure and ground state.", "In our tests on ten oxides and oxychlorides of divalent Cu, the gap in r²SCAN with a U missed measured ones by 0.4 eV on average, and was from 1.0 too narrow to 0.4 too wide.", "r²SCAN+U can choose the wrong magnetic order, or give one to a crystal that really has none."], "caution": "Some of these results are doubtful; see the notes after them.", "structure": {"cell": {"a": 9.092, "b": 7.681, "c": 11.997}, "sites": [["Cu", "4c", 0.0465, 0.25, 0.0772], ["Mo", "4c", 0.1416, 0.25, 0.3746], ["Mo", "8d", 0.1411, 0.0032, 0.6016], ["O", "4c", 0.0216, 0.25, 0.9149], ["O", "4c", 0.1019, 0.25, 0.2326], ["O", "4c", 0.1292, 0.25, 0.5604], ["O", "4c", 0.3315, 0.25, 0.3895], ["O", "4c", 0.4026, 0.25, 0.0981], ["O", "8d", 0.09, 0.018, 0.4153], ["O", "8d", 0.1415, 0.0398, 0.741], ["O", "8d", 0.1772, 0.0386, 0.0649], ["H", "8d", 0.0635, 0.1502, 0.8761]], "relaxed_in": "r²SCAN+U (U = 3 eV on Cu and 2.7 eV on Mo)", "starting_structure": "a calculated one from the Materials Cloud three-dimensional crystals database, as copied in the data set Massive Atomic Diversity"}, "values": {"sites": {"Cu": {"Vzz_1e21_V_per_m2": 24.8, "asymmetry": 0.13, "Vzz_axis": "towards a neighbouring O", "isotope": "63Cu", "quadrupole_coupling_size_MHz": 132, "highest_NQR_line_MHz": 66.2}, "Mo1": {"Vzz_1e21_V_per_m2": 7.4, "asymmetry": 0.51, "isotope": "95Mo", "quadrupole_coupling_size_MHz": 3.94, "highest_NQR_line_MHz": 1.13}, "Mo2": {"Vzz_1e21_V_per_m2": -9.08, "asymmetry": 0.29, "isotope": "95Mo", "quadrupole_coupling_size_MHz": 4.83, "highest_NQR_line_MHz": 1.43}, "O1": {"Vzz_1e21_V_per_m2": -14.7, "asymmetry": 0.53, "isotope": "17O", "quadrupole_coupling_size_MHz": 9.08, "highest_NQR_line_MHz": 2.59}, "O2": {"Vzz_1e21_V_per_m2": 3.43, "asymmetry": 0.94, "isotope": "17O", "quadrupole_coupling_size_MHz": 2.12, "highest_NQR_line_MHz": 0.567}, "O3": {"Vzz_1e21_V_per_m2": 5.06, "asymmetry": 0.33, "isotope": "17O", "quadrupole_coupling_size_MHz": 3.13, "highest_NQR_line_MHz": 0.921}, "O4": {"Vzz_1e21_V_per_m2": -2.68, "asymmetry": 0.55, "isotope": "17O", "quadrupole_coupling_size_MHz": 1.66, "highest_NQR_line_MHz": 0.473}, "O5": {"Vzz_1e21_V_per_m2": 6.13, "asymmetry": 0.29, "isotope": "17O", "quadrupole_coupling_size_MHz": 3.79, "highest_NQR_line_MHz": 1.12}, "O6": {"Vzz_1e21_V_per_m2": -4.09, "asymmetry": 0.83, "isotope": "17O", "quadrupole_coupling_size_MHz": 2.53, "highest_NQR_line_MHz": 0.689}, "O7": {"Vzz_1e21_V_per_m2": 3.97, "asymmetry": 0.15, "isotope": "17O", "quadrupole_coupling_size_MHz": 2.46, "highest_NQR_line_MHz": 0.734}, "O8": {"Vzz_1e21_V_per_m2": -5.04, "asymmetry": 0.61, "isotope": "17O", "quadrupole_coupling_size_MHz": 3.12, "highest_NQR_line_MHz": 0.88}, "H": {"Vzz_1e21_V_per_m2": 3.75, "asymmetry": 0.12, "isotope": "2H", "quadrupole_coupling_size_MHz": 0.259, "highest_NQR_line_MHz": 0.202}}}, "ground_state": {"method": "r²SCAN+U", "program": "dft", "energy_above_hull_meV_per_atom": 36, "magnetic_order": "antiferromagnetic", "kind_of_order_is_decided_in_this_method": false}, "notes_on_the_results": {"notes": ["Among the atoms of Cu, Vzz lies along 2 different directions.", "By Löwdin's projections, Cu's d orbitals hold 9.17 electrons, and dxy + dx²−y² − (dxz + dyz)/2 − dz² is +0.71, with z along the axis of Vzz. These counts move charge from anions to cations, so they compare only between sites with like neighbours, and to about 0.03 electron. A positive imbalance makes Vzz more positive, but uneven p orbitals, which aren't counted, often outweigh it.", "Where the asymmetry is near 1, Vzz's sign and axis say little.", "The remaining notes are on the crystal's structure and ground state.", "The magnetic order is undecided, since the lowest states are too close to rank with confidence.", "The electrons with a U may settle in several states, and this is the lowest that a search found in this cell."]}, "run_times": {"this_property": ["r²SCAN+U single point with electric field gradients (68 atoms, 48 k-points, spin-polarised): 2.5 min on 16 vCPUs (Intel Xeon).", "r²SCAN+U single point (68 atoms, 48 k-points, spin-polarised): 2.4 min on 16 vCPUs (AMD EPYC).", "Together these used 77 vCPU-minutes."]}}